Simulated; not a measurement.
{"formula": "RhSb", "space_group": "Pnma", "property": "phonon spectrum", "method": {"name": "harmonic phonons by finite displacements in r²SCAN", "program": "The DFT code for the forces and phonopy 4.13 for the interpolation, with our own scripts for the force constants and sums", "known_error": "In our tests on crystals that r²SCAN makes metals without moments, the entropy at 298 K was typically 2% from the measured one and at worst 13% too low (13 crystals), the highest optical frequency at Γ, without any longitudinal shift, typically 4% and at worst 14% (14), and the zone's boundary wasn't tested."}, "notes": ["The force constants are from frozen waves at 9 distinct wavevectors, on a superlattice that is at least 14 Å across.", "The electrons are smeared by 0.15 eV, which weakens any anomaly that comes from the Fermi surface.", "The sums over the modes are given whether or not the crystal survives to each temperature, and leave out anharmonicity, thermal expansion and the electrons' part.", "The k-points can move a metal's low modes far: in our tests a denser mesh raised one by half in one metal, and made a large imaginary one real in another.", "An instability that the Fermi surface causes between the calculated wavevectors could be missed, as could a weak one to a uniform strain.", "The Debye temperature is that of a Debye spectrum with the same mean frequency, and can lie far from the usual one, which rests on the sound waves.", "The dispersion's lines are in the reciprocal axes of the conventional cell, and run from Γ up to the wave that doubles the primitive cell. A point with * is interpolated, which is least sure for the lowest branches, and can make a real mode imaginary.", "Wavevectors q are in the reciprocal axes of the conventional cell.", "The values leave out spin–orbit coupling."], "structure": {"cell": {"a": 5.994, "b": 3.884, "c": 6.4}, "sites": [["Rh", "4c", 0.0051, 0.25, 0.1961], ["Sb", "4c", 0.1978, 0.25, 0.5905]], "relaxed_in": "r²SCAN", "starting_structure": "a measured one from the Crystallography Open Database"}, "values": {"has_imaginary_modes": false, "highest_frequency_cm-1": 219, "optical_frequencies_at_gamma_cm-1": [79, 102, 112, 113, 116, 118, 118, 139, 145, 147, 147, 158, 162, 165, 179, 182, 182, 194, 206, 214, 216], "frequencies_at_zone_boundary_cm-1": {"q = (0, 0, 1/2)": [57, 57, 70, 70, 104, 104, 109, 109, 121, 121, 138, 138, 153, 153, 153, 153, 176, 176, 182, 182, 203, 203, 219, 219], "q = (1/2, 0, 1/2)": [66, 66, 84, 84, 84, 84, 85, 85, 140, 140, 146, 146, 151, 151, 156, 156, 169, 169, 171, 171, 206, 206, 209, 209], "q = (1/2, 0, 0)": [71, 71, 74, 74, 94, 94, 95, 95, 118, 118, 138, 138, 154, 154, 160, 160, 164, 164, 174, 174, 203, 203, 206, 206], "q = (1/2, 1/2, 0)": [81, 81, 81, 81, 116, 116, 116, 116, 134, 134, 134, 134, 147, 147, 147, 147, 186, 186, 186, 186, 202, 202, 202, 202], "q = (1/2, 1/2, 1/2)": [85, 85, 85, 85, 104, 104, 104, 104, 127, 127, 127, 127, 151, 151, 151, 151, 190, 190, 190, 190, 201, 201, 201, 201], "q = (0, 1/2, 1/2)": [85, 85, 90, 90, 112, 112, 118, 118, 129, 129, 138, 138, 138, 138, 156, 156, 186, 186, 195, 195, 197, 197, 214, 214], "q = (0, 1/2, 0)": [87, 87, 101, 101, 106, 106, 111, 111, 124, 124, 131, 131, 156, 156, 158, 158, 189, 189, 191, 191, 192, 192, 217, 217]}, "dispersion_cm-1": {"(ζ, 0, 0)": {"ζ = 0": [0, 0, 0, 79, 102, 112, 113, 116, 118, 119, 139, 145, 147, 147, 158, 162, 165, 179, 182, 182, 194, 206, 214, 216], "ζ = 1/8*": [19, 21, 31, 81, 100, 109, 109, 111, 115, 122, 141, 144, 148, 152, 160, 161, 162, 178, 179, 181, 194, 206, 213, 215], "ζ = 1/4*": [38, 40, 60, 84, 94, 99, 104, 106, 107, 126, 144, 147, 152, 153, 157, 158, 165, 171, 175, 179, 195, 205, 211, 211], "ζ = 3/8*": [55, 58, 84, 84, 87, 89, 99, 101, 104, 131, 138, 143, 151, 156, 158, 159, 164, 170, 170, 177, 198, 205, 207, 208], "ζ = 1/2": [71, 71, 74, 74, 94, 94, 95, 95, 118, 118, 138, 138, 154, 154, 160, 160, 164, 164, 174, 174, 203, 203, 206, 206]}, "(0, ζ, 0)": {"ζ = 0": [0, 0, 0, 79, 102, 112, 113, 116, 118, 119, 139, 145, 147, 147, 158, 162, 165, 179, 182, 182, 194, 206, 214, 216], "ζ = 1/8*": [26, 35, 50, 85, 103, 105, 115, 119, 119, 122, 130, 144, 147, 148, 150, 168, 174, 180, 180, 183, 195, 205, 214, 214], "ζ = 1/4*": [52, 65, 91, 96, 101, 104, 114, 120, 120, 122, 126, 140, 141, 144, 156, 171, 181, 182, 184, 184, 196, 202, 213, 216], "ζ = 3/8*": [73, 88, 98, 103, 103, 104, 111, 114, 119, 124, 136, 136, 139, 151, 161, 164, 186, 188, 188, 189, 195, 196, 215, 217], "ζ = 1/2": [87, 87, 101, 101, 106, 106, 111, 111, 124, 124, 131, 131, 156, 156, 158, 158, 189, 189, 191, 191, 192, 192, 217, 217]}, "(0, 0, ζ)": {"ζ = 0": [0, 0, 0, 79, 102, 112, 113, 116, 118, 119, 139, 145, 147, 147, 158, 162, 165, 179, 182, 182, 194, 206, 214, 216], "ζ = 1/8*": [17, 19, 28, 77, 103, 108, 112, 117, 118, 122, 137, 145, 148, 148, 157, 160, 168, 179, 181, 182, 194, 208, 215, 215], "ζ = 1/4*": [32, 38, 55, 73, 99, 105, 111, 118, 119, 128, 133, 145, 146, 149, 156, 158, 174, 178, 180, 182, 194, 211, 214, 217], "ζ = 3/8*": [46, 55, 66, 75, 92, 107, 110, 116, 119, 125, 133, 141, 148, 151, 155, 157, 176, 177, 181, 182, 197, 208, 217, 218], "ζ = 1/2": [57, 57, 70, 70, 104, 104, 109, 109, 121, 121, 138, 138, 153, 153, 153, 153, 176, 176, 182, 182, 203, 203, 219, 219]}}, "density_of_states": {"bin_width_cm-1": 20, "percent_of_modes": [0, 1, 2, 6, 12, 13, 14, 16, 8, 15, 12]}, "mean_frequency_cm-1": 142, "mean_frequency_by_element_cm-1": {"Rh": 138, "Sb": 145}, "debye_temperature_of_the_mean_frequency_K": 272, "widest_gap_cm-1": 0, "zero_point_energy_meV_per_atom": 26.4, "vibrational_free_energy_meV_per_atom": {"50 K": 26, "100 K": 22, "200 K": 0, "298 K": -32, "600 K": -176, "1000 K": -426}, "vibrational_entropy_J_per_K_mol_atoms": {"50 K": 3.7, "100 K": 12.8, "200 K": 27.1, "298 K": 36.5, "600 K": 53.5, "1000 K": 66.2}, "isochoric_heat_capacity_J_per_K_mol_atoms": {"50 K": 8.4, "100 K": 17.7, "200 K": 22.7, "298 K": 23.9, "600 K": 24.7, "1000 K": 24.8}, "isochoric_specific_heat_at_298_K_J_per_g_K": 0.213, "mean_on_site_force_constant_N_per_m": {"Rh": 127, "Sb": 166}, "rms_displacement_along_one_axis_at_298_K_Å": {"Rh": 0.076, "Sb": 0.07}, "rms_displacement_along_one_axis_at_0_K_Å": {"Rh": 0.037, "Sb": 0.033}, "rms_displacement_by_axis_at_298_K_Å": {"Rh": {"a": 0.074, "b": 0.08, "c": 0.074}, "Sb": {"a": 0.07, "b": 0.069, "c": 0.07}}}, "ground_state": {"method": "r²SCAN", "program": "dft", "energy_above_hull_meV_per_atom": 0, "magnetic_order": "none"}, "notes_on_the_results": {"notes": ["The zone's boundary is listed only where a wave doubles the cell. The softest mode there has 52% of its kinetic energy on Sb and 48% on Rh, and moves the atoms mostly along b.", "The spectrum has no gap wider than 6 cm⁻¹."]}, "run_times": {"this_property": ["r²SCAN single point (8 atoms, 720 k-points): 25 s on 4 vCPUs (AMD EPYC).", "r²SCAN single point, 44 runs: from 17 s (8 atoms, 720 k-points) to 2.3 min (32 atoms, 180 k-points) on 16 vCPUs (AMD EPYC), summing to 53 min.", "phonopy, phonon spectrum and thermal properties from given force constants (8 atoms): 2 s on 4 vCPUs (AMD EPYC).", "phonopy, phonon density of states from given force constants (8 atoms): 2 s on 4 vCPUs (AMD EPYC).", "phonopy, phonon dispersion from given force constants (8 atoms): 2 s on 4 vCPUs (AMD EPYC).", "Together these used 14 vCPU-hours."]}}